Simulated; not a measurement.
{"material": "amorphous Ta₀.₉Zr₀.₁O₂.₄₅ on GaP", "family": "amorphous insulators on silicon, germanium and other cubic channels", "design": {"channel": "GaP", "host": "Ta", "guest": "Zr", "share": 0.1, "nitrogen": 0}, "what": "one periodic stack of amorphous Ta₀.₉Zr₀.₁O₂.₄₅ and GaP(001), with two interfaces", "formula": "Ga48Ta30Zr3O93P40", "method": "A stack is periodic, with two abrupt interfaces on GaP(001), and has no native oxide, interlayer, hydrogen or fixed charge. Both of the channel's faces end in Ga. The insulator has just enough extra anions to take the electrons of the faces' cut bonds. The insulator was melted and quenched between the faces by the learned potential PET-MAD, with every mass set to 25 u, under restraints that keep the channel whole, its back bonds free of anions, the anions apart and the film unpolarised. Then r²SCAN relaxed it for up to about eight steps at one k-point, with the channel's inner planes held, and lined up the two sides by the potentials at their atoms. The insulator's edges are medians over 6 cells of the glass alone, which PET-MAD quenched and r²SCAN relaxed. They are from PBE0 with 1/ε∞ of exact exchange, in one snapshot of PET-MAD's zero-point and 300 K vibrations. The channel's edges are HSE06's at r²SCAN's lattice, with the valence edge raised as spin–orbit coupling raises r²SCAN's. The code is our DFT code, but for the channel's lattice and spin–orbit shift and the glass's ε∞, which are VASP's.", "check_against_measurements": {"summary": "This method failed its check, against internal photoemission from one group on 12 channels and photoemission from seven groups on silicon. Between channels, a change in the insulator's conduction edge over the channel's valence edge was 0.68 eV off (root mean square), where 0.5 was allowed and predicting no change gives 0.70. A change of insulator was 0.69 eV off for electrons, against 0.64, and 0.87 for holes, against 0.92. Without silica, both were about twice as far off as predicting no change. Against internal photoemission, the conduction edges of insulators other than silica lay 0.5 eV too low on silicon, on average, and 0.5 eV too high on germanium. Barriers for holes were 0.7 eV too high on average, and Al₂O₃'s and HfO₂'s on silicon 0.9 to 2.3 eV too high. Nine of the alloy channels weren't compared, SiGe among them. The channel's gap, which the barrier for electrons subtracts, is unchecked, as are the density, the permittivity and the bonds.", "properties": {}}, "caveats": ["The potential feels no long-range field, and it sets where the ions near the interface end up, and so the interface's dipole. Melting eight pairs again in r²SCAN moved their mean barriers by up to 0.7 eV, and the standard errors leave that out.", "A stack has a gap if r²SCAN gives it over 0.3 eV at its one k-point. The others are averaged in, and the mean is unsound if they are the majority.", "By our own rule, a cell is partly crystallised if its cations' strongest Bragg peak is over half a perfect crystal's. Glassy ones have 0.15 to 0.4 of it, and some lie between.", "The hybrid's gaps of these glasses can miss those of real films by about 2 eV either way. Silica's is 9.9 eV against a measured 8.9 (Afanas'ev and Stesmans, 2000)."], "this_stack": {"electron_barrier_ev": 0.584, "hole_barrier_ev": 2.803, "r2scan_gap_at_one_k_point_ev": 2.161}, "mean_of_all_stacks": {"electron_barrier_ev": 0.647, "hole_barrier_ev": 2.74, "percent_with_a_gap": 100.0}, "partly_crystallised": false, "strongest_bragg_peak_of_the_cations": 0.23, "mean_atom_of_the_channel_faces": {"bonds_to_insulator_anions": 2.062, "bonds_to_insulator_cations": 0.062, "bonds_along_the_face": 0.0, "share_with_under_four_bonds": 0.0}, "largest_force_left_ev_angstrom": 0.06, "quench_ps": 13.8, "structure_from_learned_potential": {"lattice_angstrom": [[10.9, 0.0, 0.0], [0.0, 10.9, 0.0], [0.0, 0.0, 31.355]], "sites_fractional": [["Ga", 0.0101, 0.0192, 0.4311], ["Ga", 0.2354, 0.2287, 0.4354], ["Ga", 0.9953, 0.4997, 0.4223], ["Ga", 0.2721, 0.7612, 0.4337], ["Ga", 0.4805, 0.9734, 0.437], ["Ga", 0.8014, 0.2821, 0.4419], ["Ga", 0.4725, 0.4688, 0.4356], ["Ga", 0.7712, 0.7791, 0.4339], ["P", 0.1329, 0.3727, 0.3892], ["P", 0.3759, 0.1182, 0.3934], ["P", 0.1253, 0.8707, 0.3933], ["P", 0.3808, 0.6206, 0.3917], ["P", 0.6321, 0.3693, 0.3977], ["P", 0.8784, 0.1379, 0.3899], ["P", 0.6237, 0.877, 0.3911], ["P", 0.8671, 0.6339, 0.3877], ["Ga", 0.0039, 0.2533, 0.3461], ["Ga", 0.2492, 0.9982, 0.3488], ["Ga", 0.0019, 0.7521, 0.3471], ["Ga", 0.2528, 0.5018, 0.3471], ["Ga", 0.5035, 0.2466, 0.3506], ["Ga", 0.75, 0.0059, 0.3488], ["Ga", 0.5039, 0.7488, 0.3478], ["Ga", 0.7428, 0.4986, 0.3487], ["P", 0.125, 0.125, 0.3042], ["P", 0.375, 0.375, 0.3042], ["P", 0.125, 0.625, 0.3042], ["P", 0.375, 0.875, 0.3042], ["P", 0.625, 0.125, 0.3042], ["P", 0.875, 0.375, 0.3042], ["P", 0.625, 0.625, 0.3042], ["P", 0.875, 0.875, 0.3042], ["Ga", 0.0, 0.0, 0.2607], ["Ga", 0.25, 0.25, 0.2607], ["Ga", 0.0, 0.5, 0.2607], ["Ga", 0.25, 0.75, 0.2607], ["Ga", 0.5, 0.0, 0.2607], ["Ga", 0.75, 0.25, 0.2607], ["Ga", 0.5, 0.5, 0.2607], ["Ga", 0.75, 0.75, 0.2607], ["P", 0.125, 0.375, 0.2173], ["P", 0.375, 0.125, 0.2173], ["P", 0.125, 0.875, 0.2173], ["P", 0.375, 0.625, 0.2173], ["P", 0.625, 0.375, 0.2173], ["P", 0.875, 0.125, 0.2173], ["P", 0.625, 0.875, 0.2173], ["P", 0.875, 0.625, 0.2173], ["Ga", 0.0, 0.25, 0.1738], ["Ga", 0.25, 0.0, 0.1738], ["Ga", 0.0, 0.75, 0.1738], ["Ga", 0.25, 0.5, 0.1738], ["Ga", 0.5, 0.25, 0.1738], ["Ga", 0.75, 0.0, 0.1738], ["Ga", 0.5, 0.75, 0.1738], ["Ga", 0.75, 0.5, 0.1738], ["P", 0.125, 0.125, 0.1304], ["P", 0.375, 0.375, 0.1304], ["P", 0.125, 0.625, 0.1304], ["P", 0.375, 0.875, 0.1304], ["P", 0.625, 0.125, 0.1304], ["P", 0.875, 0.375, 0.1304], ["P", 0.625, 0.625, 0.1304], ["P", 0.875, 0.875, 0.1304], ["Ga", 0.0047, 0.9929, 0.0889], ["Ga", 0.2521, 0.2558, 0.0842], ["Ga", 0.998, 0.5023, 0.0845], ["Ga", 0.2567, 0.7429, 0.0856], ["Ga", 0.5044, 0.9948, 0.0856], ["Ga", 0.7551, 0.248, 0.0898], ["Ga", 0.4935, 0.5027, 0.0865], ["Ga", 0.7498, 0.755, 0.0842], ["P", 0.1242, 0.3835, 0.0405], ["P", 0.3943, 0.1312, 0.0421], ["P", 0.1292, 0.8714, 0.0435], ["P", 0.3678, 0.6159, 0.0387], ["P", 0.6331, 0.3784, 0.05], ["P", 0.8791, 0.1188, 0.049], ["P", 0.6219, 0.8716, 0.037], ["P", 0.8767, 0.6364, 0.0381], ["Ga", 0.0195, 0.2235, 0.0068], ["Ga", 0.2522, 0.0091, 0.007], ["Ga", 0.0214, 0.7484, 0.9937], ["Ga", 0.2317, 0.5045, 0.9829], ["Ga", 0.5459, 0.2452, 0.0017], ["Ga", 0.7443, 0.0226, 0.0018], ["Ga", 0.5171, 0.7088, 0.9945], ["Ga", 0.7328, 0.5111, 0.0031], ["Ta", 0.2143, 0.2027, 0.9272], ["Ta", 0.0853, 0.9596, 0.6636], ["O", 0.9706, 0.7521, 0.7768], ["O", 0.3894, 0.274, 0.7029], ["O", 0.1836, 0.5948, 0.6491], ["O", 0.9394, 0.2768, 0.7015], ["O", 0.1741, 0.0812, 0.7006], ["O", 0.2558, 0.7278, 0.7587], ["O", 0.5084, 0.9758, 0.9004], ["O", 0.334, 0.4067, 0.5648], ["Ta", 0.6238, 0.7043, 0.7645], ["Ta", 0.5349, 0.129, 0.8762], ["O", 0.6083, 0.4929, 0.5783], ["O", 0.5532, 0.59, 0.729], ["O", 0.9543, 0.9307, 0.7027], ["O", 0.3851, 0.9892, 0.7605], ["Ta", 0.4912, 0.4708, 0.9202], ["O", 0.7972, 0.4031, 0.9643], ["O", 0.3738, 0.8688, 0.4642], ["O", 0.361, 0.5492, 0.9436], ["O", 0.3552, 0.3536, 0.4601], ["Ta", 0.185, 0.651, 0.7058], ["O", 0.4838, 0.7588, 0.7941], ["O", 0.1111, 0.0545, 0.9099], ["O", 0.7908, 0.183, 0.488], ["O", 0.4173, 0.0307, 0.6803], ["O", 0.3384, 0.879, 0.8502], ["Ta", 0.32, 0.7704, 0.5289], ["O", 0.3727, 0.1694, 0.9121], ["O", 0.2297, 0.9762, 0.6235], ["O", 0.6581, 0.0216, 0.5578], ["Ta", 0.646, 0.4509, 0.6331], ["O", 0.9314, 0.5092, 0.815], ["O", 0.9403, 0.1952, 0.9537], ["O", 0.497, 0.8213, 0.6302], ["O", 0.3023, 0.9455, 0.956], ["O", 0.4435, 0.1881, 0.8308], ["Ta", 0.4543, 0.4364, 0.7099], ["O", 0.4977, 0.3434, 0.9575], ["O", 0.4132, 0.4105, 0.8685], ["O", 0.4802, 0.6988, 0.5349], ["Zr", 0.1966, 0.5002, 0.594], ["O", 0.4565, 0.403, 0.7745], ["O", 0.9164, 0.9475, 0.8584], ["O", 0.033, 0.6047, 0.4668], ["O", 0.6948, 0.6094, 0.6502], ["O", 0.9041, 0.4072, 0.4625], ["O", 0.81, 0.4569, 0.7404], ["O", 0.6892, 0.7054, 0.4796], ["Ta", 0.9519, 0.5356, 0.5132], ["O", 0.2824, 0.2147, 0.7745], ["O", 0.1058, 0.6179, 0.9665], ["O", 0.571, 0.028, 0.4834], ["Ta", 0.0181, 0.8483, 0.5583], ["O", 0.8825, 0.6506, 0.8927], ["O", 0.9627, 0.2388, 0.8197], ["O", 0.1163, 0.1274, 0.4567], ["O", 0.1664, 0.8174, 0.6872], ["O", 0.2497, 0.6675, 0.57], ["Ta", 0.3303, 0.8543, 0.7912], ["Ta", 0.3551, 0.3343, 0.814], ["O", 0.8727, 0.9916, 0.7811], ["O", 0.9134, 0.9689, 0.5409], ["Ta", 0.3976, 0.9756, 0.6247], ["O", 0.3584, 0.1751, 0.5153], ["O", 0.8551, 0.1397, 0.8865], ["O", 0.7991, 0.3479, 0.6291], ["Ta", 0.5007, 0.077, 0.5406], ["O", 0.0902, 0.365, 0.6278], ["O", 0.7853, 0.5217, 0.527], ["Zr", 0.7656, 0.2828, 0.726], ["O", 0.4838, 0.7637, 0.9403], ["O", 0.9592, 0.6939, 0.5423], ["O", 0.6799, 0.1651, 0.9746], ["O", 0.6047, 0.5763, 0.9724], ["O", 0.8591, 0.3864, 0.8819], ["O", 0.6385, 0.2554, 0.8979], ["Ta", 0.9509, 0.0014, 0.9159], ["Ta", 0.3228, 0.1229, 0.7249], ["O", 0.7315, 0.629, 0.8073], ["Zr", 0.7649, 0.0191, 0.5048], ["Ta", 0.9575, 0.273, 0.6436], ["Ta", 0.7946, 0.5442, 0.8619], ["O", 0.4764, 0.4706, 0.6495], ["O", 0.6679, 0.0683, 0.8422], ["Ta", 0.6578, 0.7657, 0.6267], ["O", 0.0155, 0.8585, 0.6175], ["O", 0.9956, 0.1085, 0.6358], ["Ta", 0.827, 0.1193, 0.8224], ["O", 0.5269, 0.4841, 0.4936], ["O", 0.3102, 0.5269, 0.7146], ["O", 0.6395, 0.53, 0.887], ["O", 0.2471, 0.7319, 0.907], ["O", 0.0374, 0.578, 0.7242], ["O", 0.7435, 0.2261, 0.7854], ["O", 0.7864, 0.7055, 0.7307], ["Ta", 0.0856, 0.6788, 0.9034], ["O", 0.1435, 0.2717, 0.8772], ["O", 0.5612, 0.2556, 0.5386], ["O", 0.0876, 0.516, 0.8829], ["Ta", 0.4218, 0.336, 0.5202], ["Ta", 0.0502, 0.3801, 0.843], ["O", 0.1909, 0.4106, 0.8104], ["Ta", 0.6293, 0.6118, 0.5251], ["Ta", 0.7853, 0.9388, 0.7175], ["O", 0.8586, 0.916, 0.4564], ["Ta", 0.8938, 0.5934, 0.7589], ["O", 0.0743, 0.7713, 0.8519], ["O", 0.6267, 0.3581, 0.6926], ["O", 0.7446, 0.8767, 0.6597], ["O", 0.259, 0.6772, 0.4842], ["O", 0.8317, 0.9655, 0.9569], ["O", 0.0129, 0.8242, 0.9379], ["Ta", 0.0132, 0.8795, 0.8101], ["O", 0.6446, 0.8734, 0.7464], ["O", 0.1572, 0.1364, 0.9852], ["O", 0.4582, 0.1183, 0.6007], ["O", 0.2182, 0.3543, 0.9533], ["Ta", 0.3732, 0.8598, 0.9122], ["O", 0.1676, 0.8777, 0.5332], ["O", 0.1606, 0.9399, 0.792], ["O", 0.0629, 0.4642, 0.5502], ["Ta", 0.7947, 0.2699, 0.9286], ["O", 0.4044, 0.9297, 0.5562], ["O", 0.6994, 0.737, 0.5712], ["O", 0.7445, 0.0964, 0.7075]]}, "structure_after_r2scan": {"lattice_angstrom": [[10.9, 0.0, 0.0], [0.0, 10.9, 0.0], [0.0, 0.0, 31.355]], "sites_fractional": [["Ga", 0.0104, 0.0206, 0.4308], ["Ga", 0.2358, 0.2283, 0.4356], ["Ga", 0.9927, 0.5002, 0.4212], ["Ga", 0.2703, 0.7599, 0.4346], ["Ga", 0.4779, 0.9724, 0.4378], ["Ga", 0.7973, 0.2836, 0.4415], ["Ga", 0.47, 0.4671, 0.4361], ["Ga", 0.769, 0.7778, 0.4347], ["P", 0.1319, 0.3723, 0.3896], ["P", 0.3757, 0.1174, 0.3936], ["P", 0.1243, 0.8698, 0.3937], ["P", 0.3792, 0.62, 0.3922], ["P", 0.6297, 0.3695, 0.3976], ["P", 0.8757, 0.138, 0.3901], ["P", 0.6219, 0.8764, 0.3918], ["P", 0.864, 0.6346, 0.3872], ["Ga", 0.0032, 0.2524, 0.3462], ["Ga", 0.2488, 0.9976, 0.3489], ["Ga", 0.001, 0.7517, 0.347], ["Ga", 0.2522, 0.5012, 0.3471], ["Ga", 0.5024, 0.2463, 0.3504], ["Ga", 0.7487, 0.0041, 0.3489], ["Ga", 0.5029, 0.7481, 0.348], ["Ga", 0.7416, 0.4976, 0.3483], ["P", 0.125, 0.125, 0.3042], ["P", 0.375, 0.375, 0.3042], ["P", 0.125, 0.625, 0.3042], ["P", 0.375, 0.875, 0.3042], ["P", 0.625, 0.125, 0.3042], ["P", 0.875, 0.375, 0.3042], ["P", 0.625, 0.625, 0.3042], ["P", 0.875, 0.875, 0.3042], ["Ga", 0.0, 0.0, 0.2607], ["Ga", 0.25, 0.25, 0.2607], ["Ga", 0.0, 0.5, 0.2607], ["Ga", 0.25, 0.75, 0.2607], ["Ga", 0.5, 0.0, 0.2607], ["Ga", 0.75, 0.25, 0.2607], ["Ga", 0.5, 0.5, 0.2607], ["Ga", 0.75, 0.75, 0.2607], ["P", 0.125, 0.375, 0.2173], ["P", 0.375, 0.125, 0.2173], ["P", 0.125, 0.875, 0.2173], ["P", 0.375, 0.625, 0.2173], ["P", 0.625, 0.375, 0.2173], ["P", 0.875, 0.125, 0.2173], ["P", 0.625, 0.875, 0.2173], ["P", 0.875, 0.625, 0.2173], ["Ga", 0.0, 0.25, 0.1738], ["Ga", 0.25, 0.0, 0.1738], ["Ga", 0.0, 0.75, 0.1738], ["Ga", 0.25, 0.5, 0.1738], ["Ga", 0.5, 0.25, 0.1738], ["Ga", 0.75, 0.0, 0.1738], ["Ga", 0.5, 0.75, 0.1738], ["Ga", 0.75, 0.5, 0.1738], ["P", 0.125, 0.125, 0.1304], ["P", 0.375, 0.375, 0.1304], ["P", 0.125, 0.625, 0.1304], ["P", 0.375, 0.875, 0.1304], ["P", 0.625, 0.125, 0.1304], ["P", 0.875, 0.375, 0.1304], ["P", 0.625, 0.625, 0.1304], ["P", 0.875, 0.875, 0.1304], ["Ga", 0.0022, 0.995, 0.089], ["Ga", 0.2507, 0.2549, 0.0848], ["Ga", 0.9962, 0.5039, 0.0848], ["Ga", 0.2541, 0.745, 0.0859], ["Ga", 0.5025, 0.9952, 0.0861], ["Ga", 0.7528, 0.2499, 0.0902], ["Ga", 0.4906, 0.5051, 0.0868], ["Ga", 0.7474, 0.755, 0.0847], ["P", 0.1206, 0.3808, 0.0405], ["P", 0.3891, 0.1288, 0.0423], ["P", 0.1239, 0.8718, 0.0434], ["P", 0.3617, 0.6155, 0.039], ["P", 0.6276, 0.377, 0.0506], ["P", 0.8755, 0.1207, 0.049], ["P", 0.6167, 0.8697, 0.0372], ["P", 0.8716, 0.6351, 0.0384], ["Ga", 0.0156, 0.2221, 0.0055], ["Ga", 0.2474, 0.0075, 0.0062], ["Ga", 0.0121, 0.7501, 0.9941], ["Ga", 0.2186, 0.5, 0.9834], ["Ga", 0.5379, 0.243, 0.0027], ["Ga", 0.7396, 0.0205, 0.0036], ["Ga", 0.5112, 0.7064, 0.9948], ["Ga", 0.7265, 0.5091, 0.0038], ["Ta", 0.2085, 0.2024, 0.9257], ["Ta", 0.0807, 0.9487, 0.6627], ["O", 0.9476, 0.7462, 0.7783], ["O", 0.3815, 0.2583, 0.7084], ["O", 0.1671, 0.5797, 0.6487], ["O", 0.9362, 0.2681, 0.6984], ["O", 0.1629, 0.0685, 0.7019], ["O", 0.2469, 0.7154, 0.7587], ["O", 0.4951, 0.97, 0.8998], ["O", 0.324, 0.3975, 0.5638], ["Ta", 0.6195, 0.6894, 0.7661], ["Ta", 0.522, 0.1248, 0.8771], ["O", 0.597, 0.4872, 0.5788], ["O", 0.5431, 0.5716, 0.7334], ["O", 0.9522, 0.9149, 0.7032], ["O", 0.3785, 0.9795, 0.763], ["Ta", 0.479, 0.4681, 0.9216], ["O", 0.7905, 0.3975, 0.9659], ["O", 0.3705, 0.8682, 0.4648], ["O", 0.348, 0.5444, 0.9454], ["O", 0.3548, 0.3508, 0.4603], ["Ta", 0.179, 0.6401, 0.7049], ["O", 0.4776, 0.7505, 0.7936], ["O", 0.1001, 0.0608, 0.9083], ["O", 0.7853, 0.1852, 0.4878], ["O", 0.4041, 0.0219, 0.6824], ["O", 0.3274, 0.864, 0.8502], ["Ta", 0.3166, 0.766, 0.5301], ["O", 0.3692, 0.1659, 0.9178], ["O", 0.2242, 0.9727, 0.6236], ["O", 0.6583, 0.0196, 0.558], ["Ta", 0.6268, 0.4345, 0.633], ["O", 0.9246, 0.5046, 0.8185], ["O", 0.9327, 0.1904, 0.9527], ["O", 0.4917, 0.814, 0.6324], ["O", 0.2924, 0.9349, 0.9559], ["O", 0.4197, 0.1799, 0.8345], ["Ta", 0.4466, 0.4208, 0.7146], ["O", 0.4856, 0.3429, 0.9597], ["O", 0.3978, 0.4069, 0.8704], ["O", 0.477, 0.6944, 0.5348], ["Zr", 0.1874, 0.4925, 0.5928], ["O", 0.4238, 0.3912, 0.778], ["O", 0.9109, 0.9516, 0.8578], ["O", 0.0294, 0.6078, 0.4648], ["O", 0.6749, 0.5925, 0.6517], ["O", 0.8998, 0.4099, 0.4616], ["O", 0.8165, 0.4334, 0.7461], ["O", 0.6873, 0.6997, 0.48], ["Ta", 0.9457, 0.5403, 0.5112], ["O", 0.2588, 0.2021, 0.7777], ["O", 0.0925, 0.6157, 0.9674], ["O", 0.5688, 0.0253, 0.4844], ["Ta", 0.0131, 0.8501, 0.557], ["O", 0.872, 0.6415, 0.8967], ["O", 0.9528, 0.2296, 0.8259], ["O", 0.1149, 0.1291, 0.4563], ["O", 0.166, 0.8056, 0.6851], ["O", 0.247, 0.6619, 0.5711], ["Ta", 0.3226, 0.8404, 0.7915], ["Ta", 0.3224, 0.3245, 0.8191], ["O", 0.8642, 0.9855, 0.7809], ["O", 0.9147, 0.9768, 0.5409], ["Ta", 0.3928, 0.9684, 0.627], ["O", 0.3609, 0.1691, 0.5141], ["O", 0.832, 0.1292, 0.8892], ["O", 0.7779, 0.3255, 0.6312], ["Ta", 0.499, 0.0719, 0.5421], ["O", 0.0708, 0.3541, 0.6225], ["O", 0.7813, 0.5159, 0.528], ["Zr", 0.7631, 0.2714, 0.7244], ["O", 0.4766, 0.7539, 0.9392], ["O", 0.9475, 0.7013, 0.5382], ["O", 0.6726, 0.1619, 0.9752], ["O", 0.5973, 0.5731, 0.9734], ["O", 0.8449, 0.3787, 0.8832], ["O", 0.6236, 0.2525, 0.8993], ["Ta", 0.9415, 0.0031, 0.9169], ["Ta", 0.3075, 0.1108, 0.7292], ["O", 0.7222, 0.6187, 0.8097], ["Zr", 0.7634, 0.0205, 0.5046], ["Ta", 0.9437, 0.2583, 0.6405], ["Ta", 0.7842, 0.5374, 0.8647], ["O", 0.4618, 0.4411, 0.6506], ["O", 0.6535, 0.0666, 0.8416], ["Ta", 0.6503, 0.7516, 0.6289], ["O", 0.0116, 0.8491, 0.6164], ["O", 0.9886, 0.0938, 0.6355], ["Ta", 0.8167, 0.1097, 0.824], ["O", 0.526, 0.478, 0.4942], ["O", 0.3077, 0.5206, 0.7119], ["O", 0.6276, 0.526, 0.8885], ["O", 0.2355, 0.7225, 0.9069], ["O", 0.0325, 0.5712, 0.7259], ["O", 0.742, 0.2117, 0.7834], ["O", 0.7745, 0.6729, 0.7299], ["Ta", 0.0738, 0.672, 0.9049], ["O", 0.1705, 0.269, 0.8687], ["O", 0.5572, 0.251, 0.542], ["O", 0.077, 0.5041, 0.8859], ["Ta", 0.4205, 0.3315, 0.5207], ["Ta", 0.0405, 0.3761, 0.8446], ["O", 0.1659, 0.4146, 0.8066], ["Ta", 0.627, 0.6075, 0.5257], ["Ta", 0.7847, 0.9302, 0.718], ["O", 0.8539, 0.9154, 0.457], ["Ta", 0.8896, 0.5797, 0.7605], ["O", 0.0571, 0.7624, 0.8529], ["O", 0.6176, 0.3547, 0.698], ["O", 0.7423, 0.8592, 0.6615], ["O", 0.2573, 0.6741, 0.485], ["O", 0.8303, 0.9609, 0.9597], ["O", 0.0072, 0.8232, 0.9374], ["Ta", 0.0028, 0.872, 0.8106], ["O", 0.6495, 0.8574, 0.7474], ["O", 0.1539, 0.136, 0.9841], ["O", 0.4586, 0.1087, 0.603], ["O", 0.1934, 0.3548, 0.9499], ["Ta", 0.3641, 0.8499, 0.9123], ["O", 0.1651, 0.8745, 0.5332], ["O", 0.1513, 0.9259, 0.7915], ["O", 0.0586, 0.4704, 0.5473], ["Ta", 0.7801, 0.2639, 0.9307], ["O", 0.4021, 0.9247, 0.5573], ["O", 0.6937, 0.7268, 0.5733], ["O", 0.742, 0.0852, 0.7051]]}, "definitions": "The barrier for holes is the channel's valence edge less the insulator's, and that for electrons is the insulator's conduction edge less the channel's. By our own rule, the glass's valence edge passes over one filled level for every 20 anions, which in oxides usually puts it 0.2 to 0.7 eV under the highest, and with nitrogen can put it further. Its conduction edge passes over up to as many empty levels that are spread over fewer than ten atoms.", "run_times": ["r²SCAN and HSE06 on the channel's crystal in our DFT code (8 atoms): 15 s on 16 vCPUs (AMD EPYC).", "melt, quench and vibrations of the glass with PET-MAD, 6 runs (100 atoms): 765 to 1,054 s each on 4 vCPUs (Intel Xeon).", "r²SCAN relaxation of the glass in our DFT code, 6 runs (100 atoms): 142 to 385 s each on 16 vCPUs (AMD EPYC, Intel Xeon).", "levels of the glass in our DFT code, once with HSE06 and twice with dielectric-dependent PBE0, 6 runs (100 atoms): 244 to 753 s each on 16 vCPUs (AMD EPYC, Intel Xeon).", "melt and quench of the insulator on the channel with PET-MAD, 10 runs (214 atoms): 816 to 1,119 s each on 16 vCPUs (AMD EPYC, Intel Xeon).", "r²SCAN relaxation of the stack in our DFT code, 10 runs (214 atoms): 151 to 403 s each on 16 vCPUs (AMD EPYC, Intel Xeon)."]}